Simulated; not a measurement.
{"formula": "SrBi2Ta2O9", "space_group": "I4/mmm", "property": "lattice thermal conductivity", "of": {"temperature_K": 300}, "method": {"name": "harmonic phonons by finite displacements in r²SCAN", "program": "Our DFT code for the forces and phonopy 4.13 for the interpolation, with our own scripts for the force constants and sums", "known_error": "In our tests of r²SCAN, 11 of 136 crystals with a measured structure had an imaginary mode, and in 7 crystals whose lowest mode was at 20i to 73i cm⁻¹, VASP's lay within 9 cm⁻¹ of it."}, "notes": ["Wavevectors q are in the reciprocal axes of the conventional cell.", "The vibrations are calculated without spin–orbit coupling, which can shift them with such heavy atoms.", "The remaining notes are on the crystal's structure and ground state.", "A real form can lie above another if it is made at high pressure or temperature. DFT can also misrank two forms, as r²SCAN puts rutile above anatase, and hcp Co above bcc.", "With spin–orbit coupling a gap in r²SCAN is usually too narrow, so it needn't be nearer the real one than the gap without."], "structure": {"cell": {"a": 3.905, "c": 24.673}, "sites": [["Sr", "2a", 0, 0, 0], ["Bi", "4e", 0, 0, 0.2005], ["Ta", "4e", 0, 0, 0.4138], ["O", "2b", 0, 0, 0.5], ["O", "4d", 0, 0.5, 0.25], ["O", "4e", 0, 0, 0.3377], ["O", "8g", 0, 0.5, 0.0774]], "relaxed_in": "r²SCAN", "starting_structure": "a calculated one from the Materials Project"}, "values": {"conductivity_W_per_m_K": null}, "ground_state": {"method": "r²SCAN", "program": "our DFT code", "energy_above_hull_meV_per_atom": 21, "magnetic_order": "none"}, "notes_on_the_results": {"notes": ["No conductivity was calculated, since the Boltzmann equation needs every phonon to be real.", "There are imaginary modes at 4 of the 4 wavevectors that were calculated. The lowest calculated mode is 109i cm⁻¹ at q = (1/2, 1/2, 0). It has 69% of its kinetic energy on O and 29% on Bi. O moves furthest. So the crystal would distort at 0 K, unless zero-point motion prevents it. Heat can make such a structure stable, which harmonic phonons can't show.", "The remaining notes are on the crystal's structure and ground state.", "The crystal lies 21 meV per atom above another structure of this formula, a measured one (COD 1525918) in space group Cmc2_1.", "Without spin–orbit coupling, a wide gap in r²SCAN of an oxide of Bi is typically within about 10% of the measured edge of absorption."]}, "run_times": {"this_property": ["Our DFT code, r²SCAN single point (14 atoms, 200 k-points): 9 s on 4 vCPUs (AMD EPYC).", "Our DFT code, r²SCAN single point, 43 runs: from 12 s (14 atoms, 200 k-points) to 41 s (28 atoms, 100 k-points) on 16 vCPUs (AMD EPYC), summing to 18 min.", "Our DFT code, r²SCAN DFPT permittivity and Born charges with their ground state (14 atoms, 49 k-points, 49-point k-mesh for the density and further k-points of its own for the field's response): 11 s on 16 vCPUs (AMD EPYC).", "phonopy, phonon spectrum and thermal properties from given force constants (14 atoms): 3 s on 4 vCPUs (AMD EPYC).", "phonopy, phonon density of states from given force constants (14 atoms): 2 s on 4 vCPUs (AMD EPYC).", "Together these used 4.9 vCPU-hours."]}}